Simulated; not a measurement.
{"formula": "TlSbF6", "space_group": "R-3m", "property": "band gap", "method": {"name": "HSE06, without phonons or spin–orbit coupling, but for the values that name the coupling", "program": "dft", "known_error": "In our tests on ten ionic halides to which it gave 4 to 6 eV, HSE06 was 1.1 to 2.6 eV narrower than the measured band gap."}, "notes": ["HSE06's band edges were sought on its k-mesh, at points where the ground state's bands lie at or near their edges, and where its own levels pointed to a narrower gap. So a place that symmetry doesn't fix is usually taken from those bands, and is only rough.", "The change that spin–orbit coupling makes to the gap is from HSE06 made self-consistent with it.", "In our tests on five halides of Tl or Pb, HSE06's gap with the coupling was 0.4 to 1.0 eV narrower than the measured one.", "Coordinates of k are in the reciprocal axes of the conventional cell.", "The remaining notes are on the crystal's structure and ground state.", "A real form can lie above another if it is made at high pressure or temperature. DFT can also misrank two forms, as r²SCAN puts rutile above anatase, and hcp Co above bcc."], "caution": "The crystal's structure or ground state is in some doubt; see the notes after the results.", "structure": {"cell": {"a": 7.754, "c": 7.717}, "sites": [["Tl", "3a", 0, 0, 0], ["Sb", "3b", 0, 0, 0.5], ["F", "18h", 0.114, 0.886, 0.6451]], "relaxed_in": "r²SCAN", "starting_structure": "a calculated one from the Materials Project"}, "values": {"band_gap_eV": 5.64, "gap_type": "indirect", "valence_top_at": "near k = (0, 0.59, 0.64)", "conduction_bottom_at": "zone-boundary point k = (0.5, 0, 0.5)", "least_direct_gap_eV": 5.87, "least_direct_gap_at": "zone-boundary point k = (0.5, 0, 0.5)", "band_gap_with_spin_orbit_eV": 5.58, "least_direct_gap_with_spin_orbit_eV": 5.82}, "ground_state": {"method": "r²SCAN", "program": "dft", "energy_above_hull_meV_per_atom": 6, "band_gap_eV": 4.92, "band_gap_with_spin_orbit_eV": 4.86, "magnetic_order": "none"}, "notes_on_the_results": {"notes": ["The remaining notes are on the crystal's structure and ground state.", "The crystal lies 6 meV per atom above another structure of this formula, one built by analogy with a form of TlAsF₆, in space group R-3."]}, "run_times": {"this_property": ["HSE06 single point with band energies, 2 runs (8 atoms, 54 k-points): 10 s (bands at 4 k-points) and 14 s (bands at 2 k-points) on 16 vCPUs (AMD EPYC).", "HSE06+SOC single point with band energies (8 atoms, 54 k-points, bands at 2 k-points): 69 s on 16 vCPUs (AMD EPYC).", "Together these used 25 vCPU-minutes."]}}